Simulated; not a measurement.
{"formula": "Y5GaS4", "space_group": "I4/m", "property": "plasma frequency and Fermi velocity", "method": {"name": "r²SCAN", "program": "The DFT code and BoltzTraP2 26.3.1", "known_error": "In our tests on 28 metals, its plasma frequencies missed the measured ones by 13% in the median and were mostly too high, most of all in the magnets Fe and FeSn, at 1.7 and 2.6 times the measured."}, "notes": ["BoltzTraP2 interpolated the bands from 168 irreducible k-points. The sums over the Fermi surface are at 300 K, without spin–orbit coupling. The plasma frequency is Drude's, unscreened. All electrons are taken to have one mean free path λ, which isn't calculated. Correlations that make electrons heavier are left out."], "structure": {"cell": {"a": 8.891, "c": 5.604}, "sites": [["Y", "2a", 0, 0, 0], ["Y", "8h", 0.2008, 0.4002, 0], ["Ga", "2b", 0, 0, 0.5], ["S", "8h", 0.0995, 0.6975, 0]], "relaxed_in": "r²SCAN", "starting_structure": "a calculated one from the Alexandria database"}, "values": {"plasma_frequency_eV": 3.87, "rms_fermi_velocity_1e5_m_per_s": 6.66, "resistivity_times_mean_free_path_1e-16_ohm_m2": 22.3, "lowest_plasma_frequency_eV": 3.61, "highest_plasma_frequency_eV": 4.33, "resistivity_times_mean_free_path_along_best_axis_1e-16_ohm_m2": 18.1, "resistivity_times_mean_free_path_along_worst_axis_1e-16_ohm_m2": 25.3}, "ground_state": {"method": "r²SCAN", "program": "dft", "energy_above_hull_meV_per_atom": 0, "magnetic_order": "none"}, "notes_on_the_results": {"notes": ["The plasma frequency is 3.61 eV in the ab plane and 4.33 along c, with a root mean square of 3.87. On their own k-mesh, these sums have 0.29 states per eV and atom at the Fermi level.", "The resistivity times λ is 25.3 × 10⁻¹⁶ Ω m² in the ab plane and 18.1 along c, with a harmonic mean of 22.3."]}, "run_times": {"this_property": ["r²SCAN single point with band energies (10 atoms, 256 k-points, bands at 50 k-points): 16 s on 4 vCPUs (AMD EPYC).", "r²SCAN single point with band energies, 2 runs (10 atoms, 256 k-points): 8 s (bands at 168 k-points) and 12 s (bands at 320 k-points) on 16 vCPUs (AMD EPYC).", "BoltzTraP2, band interpolation and Boltzmann transport, 2 runs (10 atoms, 5 bands): 4 s (50 irreducible k-points) and 5 s (168 irreducible k-points) on 4 vCPUs (Intel Xeon).", "Together these used 7.0 vCPU-minutes."]}}